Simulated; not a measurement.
{"formula": "Cs2ZrO3", "space_group": "Cmcm", "property": "band gap under pressure", "method": {"name": "r²SCAN, from cells of slightly less and more volume with the shape and atoms relaxed, at 0 K", "program": "dft", "known_error": "In our tests of r²SCAN on nine mostly stiff crystals without moments, the gap's dE/d ln V was on average 1.0 eV from the measured one and its dE/dP 7 meV per GPa, though a soft crystal's error per GPa can be many times that."}, "notes": ["The remaining notes are on the crystal's structure and ground state.", "The gap in r²SCAN is typically 20 to 30% too narrow, by our tests."], "caution": "Some of these results are doubtful; see the notes after them.", "values": {"gap_slope_with_pressure_meV_per_GPa": 18.4, "gap_slope_with_log_volume_eV": -0.83, "least_direct_gap_slope_with_log_volume_eV": -0.83, "hydrostatic_bulk_modulus_GPa": 45.4}, "structure": {"cell": {"a": 11.35, "b": 7.73, "c": 5.954}, "sites": [["Cs", "8g", 0.1632, 0.1459, 0.25], ["Zr", "4c", 0, 0.5833, 0.25], ["O", "4c", 0, 0.8313, 0.25], ["O", "8e", 0.3824, 0, 0]], "relaxed_in": "r²SCAN", "starting_structure": "a calculated one from the Materials Project"}, "ground_state": {"method": "r²SCAN", "program": "dft", "energy_above_hull_meV_per_atom": 0, "band_gap_eV": 4.44, "magnetic_order": "none"}, "notes_on_the_results": {"notes": ["With 2% less and more volume (steps of 0.02 in ln V), and the shape and atoms relaxed, the pressure changes by +0.96 and −0.86 GPa, which is a bulk modulus of 45.4 GPa. Each 1% of volume changes a by 0.38%, b by 0.43% and c by 0.20%.", "The r²SCAN gap changes by +16 meV when squeezed and by −17 meV when stretched, so dE/d ln V is −0.83 eV and dE/dP is 18.4 meV per GPa.", "The gap stays direct, so the least direct gap has nearly the same slope.", "A slope of under 1 eV in the volume is within the method's error, so even its sign is unsure."]}, "run_times": {"this_property": ["r²SCAN relaxation in a fixed cell, 6 runs (12 atoms, 160 k-points): from 10 s (3 steps) to 17 s (6 steps) on 16 vCPUs (AMD EPYC), summing to 78 s.", "r²SCAN single point with band energies, 3 runs (12 atoms, 36 k-points, bands at 39 k-points): 15 to 17 s each on 4 vCPUs (AMD EPYC), summing to 47 s.", "Together these used 24 vCPU-minutes."]}}